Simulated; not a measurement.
{"defect": "a dangling bond on In, backed by two As and two O", "place": "1.0 Å into the InAs from interface 1, the upper cation-terminated (001) face of InAs under Al₂O₃", "stack": "Al₂O₃ on In-terminated InAs(001)", "series": ["the dangling bonds of one stack, in a stack of Al₂O₃ on In-terminated InAs(001)"], "model": "The clean cell has 256 atoms and is 12.2 × 12.2 Å in the plane. It repeats 16 Å of InAs and 13 Å of amorphous Al₂O₃, with no vacuum. The cell is a periodic stack of 16 Å of InAs(001), at its own r²SCAN lattice in the plane, and 13 Å of amorphous Al₂O₃, of about 3.2 g/cm³. The channel's two faces have 34 In–O and 2 In–H bonds. The film has just enough oxygen to close every shell. The learned potentials NEP89 and PET-MAD melted the film and cooled it over about 140 ps, with restraints that kept the faces' chosen bonds, the layers and a small dipole, and kept it from crystallising. It was chosen from several such quenches for a clean gap and a weak field in the channel, in r²SCAN. r²SCAN made and undid 24 defects in it, to let it settle, and relaxed its atoms and its period. A real interface has many local structures, and this is only one model.", "method": "Plane-wave PAW DFT in our DFT code, with waves that fade out about a cutoff of 510 eV and end at 561, the one k-point (¼, ¼, ¼) and 0.01 eV of Gaussian smearing. The meta-GGA r²SCAN and the screened hybrid HSE06 each relaxed all the atoms, at a fixed lattice. The learned potential PET-MAD, which knows no charge, relaxed 11 starts near this site and proposed 5 forms. Rough neutral single points, and then the relaxed states' orbitals, suggested which charges could be stable with the Fermi level between about -1.6 and 2.5 eV on HSE06's scale below. No charge past ±4 was tried, nor past ±2 in a cell that differs from the clean one only by an O atom or an added H. r²SCAN relaxed the likeliest forms, and some that were built by rule, with the charge +1 or 0. HSE06 relaxed the lowest of them and further starts, with the charge +1 or 0. Each charge's lowest state was then solved again, in every functional, with a free spin and a search for lower electronic states. A charge counts only if it stays at the defect. Its periodic images are removed by this study's own solution of Komsa and Pasquarello's model, with a Gaussian charge and a fitted dipole between layers of calculated permittivity, lined up at the far atoms. As a check, HSE06 relaxed each state again in a cell of twice the area, without that search. A layer's band edges are calculated apart, in the same functional on a k-mesh, and lined up by the potential at its inner atoms. They are the bulk material's, and lack a thin layer's confinement, though a monolayer's are those of the lone sheet. A crystal's have r²SCAN's shift from spin–orbit coupling, which nothing else has, and a glass's lie in the tails of its bands. No energy has vibrations or temperature.", "known_errors": "Against 10 measured levels of dangling bonds at Si and SiC under SiO₂, HSE06 was 0.58 eV off on average (28% of the gap). That failed our check, as it did no better between like cases than predicting no change. On Si its +1/0 levels were on average 0.31 eV too low (28%), and its 0/−1 levels 0.13 eV too high (12%). On SiC those of a C adatom over a second-layer C, which may not be the measured centre, were 2.01 eV too high (62%). Against 46 measured levels of main-group defects in bulk crystals, placed in the middle of such stacks' channels, HSE06 gave a value for 43, and was 0.13 eV off on average (7% of the gap). That missed our marks, but beat predicting no change between like cases. Against 24 measured levels of transition metals placed likewise, HSE06 was 0.18 eV off on average (13% of the gap). That passed our check. Against 9 measured levels in insulators, which are less surely assigned, HSE06 gave a value for 7, and was 0.54 eV off on average (8% of the insulator's calculated gap), mostly too low. That missed our marks, but beat predicting no change between like cases. Against 36 measured valence offsets at insulators, HSE06 was 0.73 eV off on average (36% of their size), mostly too low. That missed our marks, but beat predicting no change between like cases. HSE06's isotropic hyperfine couplings were a median of 22% from 9 measured ones. That missed our marks, but beat predicting no change between like cases. This stack's HSE06 barrier for holes from InAs into amorphous Al₂O₃, as a mean over its interfaces, is 0.59 eV (22%) under the median of 2 laboratories' measurements. This stack's HSE06 barrier for electrons from the valence edge of InAs into amorphous Al₂O₃, as a mean over its interfaces, is 0.10 eV (3%) under the median of 2 laboratories' measurements. A 4×4 k-mesh moved r²SCAN's formation energies of seven defects by up to 0.03 eV (about 1%) in a stack on Si that is 12 Å wide, and a Si vacancy's by 0.18 eV (about 5%) in one of 11 Å. The search for forms had one round unless the method says two, and it can miss a lower one, above all in a glass. After one round, a harder search put some charge over 0.1 eV lower in r²SCAN in 18 of 70 random defects, by 0.55 eV on average (19% of those formation energies) and up to 1.3. After two, a third round did so in 8 of 50 others, by 0.47 eV on average (23% of those formation energies) and up to 1.0. A state with fewer than two unpaired electrons had our DFT code's light search for lower electronic states, and its standard one lowered none of 180 such states. In 139 defects, VASP's r²SCAN levels on the same structures differed by 0.02 eV on average (0.8% of the first layer's HSE06 gap).", "notes": ["A cell of twice the area moves HSE06's energy of charge +1 by -0.16 eV, so the values aren't converged to better than that.", "In a cell of twice the area, charge +1 relaxed to other bonds, which is part of its change there.", "It was made by taking an H atom off, so its formation energy counts from the passivated site.", "None of the other charges that were tried gave HSE06 a deep level in that range. This cell can't show a shallow level."], "conventions": "Edges, levels and orbitals count from each functional's own valence edge of InAs, where that layer comes nearest to the defect. A formation energy has the Fermi level there, and exchanges atoms with H₂ molecules. Atoms keep their numbers in the clean stack. The near atoms' places count from the defect's centre, with z across the layers. Each is at its periodic image nearest that, so a bond may cross the cell's edge. An IAO charge is an atom's charge in our DFT code's intrinsic atomic orbitals.", "the_site_in_the_clean_stack_in_HSE06": {"atoms": [{"atom": "H100", "bonds_angstrom": ["In 1.800"], "iao_charge": -0.2}, {"atom": "In88", "bonds_angstrom": ["H 1.800", "O 2.226", "O 2.386", "As 2.589", "As 2.633"], "iao_charge": 0.64}]}, "band_edges_eV": {"HSE06": {"InAs": {"valence": 0.0, "conduction": 0.25}, "amorphous Al₂O₃": {"valence": -2.34, "conduction": 3.1}}, "HISS": {"InAs": {"valence": 0.0, "conduction": 0.55}, "amorphous Al₂O₃": {"valence": -2.86, "conduction": 3.65}}, "TASK": {"InAs": {"valence": 0.0, "conduction": 0.57}, "amorphous Al₂O₃": {"valence": -1.87, "conduction": 4.25}}, "r²SCAN": {"InAs": {"valence": 0.0, "conduction": -0.02}, "amorphous Al₂O₃": {"valence": -1.74, "conduction": 2.64}}}, "lowest held charges as the Fermi level rises through the gap of InAs": {"HSE06": ["+1"], "HISS": ["+1"], "TASK": ["+1"], "r²SCAN": []}, "charge_states": [{"charge": "+1", "formation_energy_eV": {"HSE06": -1.9, "HISS": -1.96}, "in_HSE06": {"net_spin_moment_mu_B": 0, "atoms": [{"atom": "In88", "bonds_angstrom": {"O91": 2.162, "O227": 2.255, "As79": 2.569, "As80": 2.622}, "bond_angles_degrees": [78.3, 89.5, 93.9, 121.9, 135.5, 136.9], "iao_charge": 0.77, "iao_charge_in_the_clean_stack": 0.64}, {"atom": "In84", "bonds_angstrom": {"O92": 2.093, "O96": 2.282, "As75": 2.567, "As76": 2.695}, "bond_angles_degrees": [88.0, 92.6, 100.4, 113.2, 124.1, 138.6], "iao_charge": 0.8, "iao_charge_in_the_clean_stack": 0.85}, {"atom": "O167", "bonds_angstrom": {"Al185": 1.745, "Al192": 1.784, "In87": 2.342}, "bond_angles_degrees": [92.3, 96.2, 171.4], "iao_charge": -0.91, "iao_charge_in_the_clean_stack": -0.9}, {"atom": "O198", "bonds_angstrom": {"Al142": 1.736, "Al217": 1.777, "Al156": 2.016}, "bond_angles_degrees": [92.7, 107.0, 129.3], "iao_charge": -0.9, "iao_charge_in_the_clean_stack": -0.89}, {"atom": "Al232", "bonds_angstrom": {"O150": 1.822, "O141": 1.852, "O125": 1.898, "O218": 1.945, "O129": 2.091}, "iao_charge": 1.33, "iao_charge_in_the_clean_stack": 1.3}], "new_bonds_angstrom": {"In87–O167": 2.34, "Al156–O198": 2.02, "O186–Al255": 2.2}, "broken_bonds_angstrom": {"In84–O167": 3.15, "O198–Al232": 2.85}, "largest_move_of_a_host_atom_angstrom": {"within 5 Å": 0.64, "beyond": 0.71}, "included_correction_for_periodic_images_eV": 0.06, "near_atoms_angstrom": {"In88": [0.0, 0.0, 0.0], "O91": [1.78, 0.6, 1.07], "O227": [-0.84, 0.48, 2.04], "As79": [-1.88, 1.22, -1.25], "As80": [1.36, -1.95, -1.1], "O126": [0.41, -1.65, 2.31], "Al151": [1.48, -0.2, 2.62], "Al200": [-1.32, -1.18, 2.51], "O99": [-2.51, -1.58, 1.3], "In81": [2.66, 2.49, 0.64], "Al188": [-0.53, 1.56, 3.38], "In70": [-0.27, 2.68, -2.74], "In67": [2.78, -0.41, -2.7], "O190": [1.21, 1.24, 3.62], "In72": [-0.32, -3.44, -2.55], "In85": [-3.45, 2.5, 0.51], "In71": [-3.39, -0.45, -2.67], "Al185": [-3.96, -0.69, 1.89], "As75": [4.17, 1.3, -1.22], "O92": [-4.59, 0.65, 0.93], "In87": [-3.66, -3.35, 0.58], "O96": [4.8, 0.11, 2.26], "As76": [-5.03, -1.9, -1.2], "O167": [-4.95, -2.12, 2.1], "In84": [5.8, -0.07, 0.21], "Al192": [6.1, -3.41, 2.45], "O150": [0.86, -4.02, 6.75], "Al217": [-2.27, -4.36, 7.49], "Al156": [-2.1, 5.11, 7.49], "O125": [1.32, -2.7, 9.05], "O141": [3.22, -3.81, 8.23], "Al232": [1.5, -4.47, 8.4], "O129": [1.78, 5.78, 7.74], "O198": [-1.16, -5.51, 8.27], "O218": [0.78, -5.22, 10.04], "Al142": [-0.92, -5.83, 9.96]}}, "change of HSE06's formation energy in a cell of twice the area, eV": -0.16}], "charges_tried_and_not_held": {"HSE06": {"0": "an electron lay in the stack's own empty states, wholly or in part"}, "r²SCAN": {"+1": "the charge or a change of bonds went elsewhere in the stack", "0": "an electron lay in the stack's own empty states, wholly or in part"}}, "agreement_of_the_functionals": {"formation_energies_of_one_sign": "1 of 1"}, "run_times": ["r²SCAN relaxation in our DFT code, 4 runs (255 to 256 atoms): 126 to 696 s each on 16 vCPUs (AMD EPYC, Intel Xeon).", "search of the defect's forms with the learned potential PET-MAD (255 atoms): 181 s on 16 vCPUs (AMD EPYC).", "r²SCAN single point with a search for lower states in our DFT code (256 atoms): 169 s on 32 vCPUs (Intel Xeon).", "r²SCAN rough single points on the proposed forms in our DFT code, 2 runs (255 atoms): 51 to 803 s each on 16 vCPUs (Intel Xeon).", "HSE06 relaxation in our DFT code, 2 runs (256 to 511 atoms): 28 to 87 s each on one H100.", "HSE06 single point with a search for lower states in our DFT code (256 atoms): 52 s on one H200.", "HSE06 relaxation in our DFT code, 3 runs (255 atoms): 342 to 1,301 s each on 32 vCPUs (AMD EPYC, Intel Xeon).", "HSE06 single point with a search for lower states in our DFT code (255 atoms): 1,374 s on 32 vCPUs (AMD EPYC).", "HISS single point with a search for lower states in our DFT code (255 atoms): 1,098 s on 32 vCPUs (AMD EPYC).", "HISS single point with a search for lower states in our DFT code (256 atoms): 79 s on one H200.", "TASK single point with a search for lower states in our DFT code, 2 runs (255 to 256 atoms): 122 to 172 s each on 32 vCPUs (AMD EPYC).", "HSE06 relaxation in our DFT code (512 atoms): 60 s on one H200."]}